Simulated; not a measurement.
{"formula": "Ti3ZnO", "space_group": "Cmcm", "property": "optical response and colour of a metal", "method": {"name": "r²SCAN", "program": "dft", "known_error": "In our tests on 21 metals, its reflectance near 633 nm missed the measured one by 4 percentage points in the median, but by 19 to 28 in copper, TiN and AuAl₂, and in an earlier test by 38 in VN."}, "notes": ["The spectrum is that of independent particles, without local fields or spin–orbit coupling. The free electrons' damping isn't calculated, but taken as 0.1 eV. The transitions between bands are smeared by 0.1 eV, and their lifetimes, which would smooth peaks and dips, are left out.", "A reflectance is a flat surface's at normal incidence, and the colour is that of its mirror reflection in daylight. They and ε are means over polarisations. The film is free-standing and has that mean ε, and the sunlight is AM1.5G. The sphere is far smaller than the wavelength, and a value for a range is a mean over photon energy.", "The lowest plasmon is taken as the first energy at which ε₁ rises through zero with an ε₂ under 2, or under 5 if that zero is sharp. The strongest peak of energy loss can lie far higher. Over 8 eV ε₁ often grazes zero, so the plasmon can be many eV wide, and another zero could have counted. Its energy hasn't been tested against measurement."], "values": {"unscreened_plasma_energy_of_free_electrons_eV": 3.36, "least_unscreened_plasma_energy_over_polarisations_eV": 2.03, "polarisation_of_plasmon_and_onset": "along a", "lowest_plasmon_eV": 15.51, "interband_onset_eV": null, "reflectance_percent": {"450 nm": 51, "550 nm": 54, "633 nm": 54, "650 nm": 54}, "permittivity_at_633_nm": {"ε1": 1.9, "ε2": 23}, "interband_ε2": {"0.5 eV": 31, "0.75 eV": 31, "1 eV": 29, "1.25 eV": 26, "1.5 eV": 26, "2 eV": 22, "3 eV": 14, "5 eV": 6.9}, "colour_CIELAB": {"L*": 78, "a*": 0, "b*": 2, "C*": 2}, "sunlight_absorbed_by_an_opaque_piece_percent": 44, "daylight_through_a_10_nm_film_percent": 22, "width_of_hyperbolic_range_eV": 0.0, "absorption_of_a_small_sphere_in_water_um2_per_um3": {"400 to 700 nm": 15, "700 to 1350 nm": 4.9}, "mean_interband_ε2_from_800_to_2500_nm": 29}, "structure": {"cell": {"a": 3.078, "b": 10.456, "c": 8.321}, "sites": [["Ti", "4c", 0, 0.0411, 0.25], ["Ti", "8f", 0, 0.3711, 0.0384], ["Zn", "4c", 0, 0.7488, 0.25], ["O", "4a", 0, 0, 0]], "relaxed_in": "r²SCAN", "starting_structure": "a calculated one from the Open Quantum Materials Database"}, "ground_state": {"method": "r²SCAN", "program": "dft", "energy_above_hull_meV_per_atom": 0, "magnetic_order": "none"}, "notes_on_the_results": {"notes": ["The free electrons' plasma energy is 3.36 eV (4.8 along a, 2.0 along b and 2.6 along c). The plasmon is given for light polarised along a, where the crystal conducts best. That polarisation's ε₁ first rises through zero at 1.38 eV, but with an ε₂ of 22 that is too damped to count as a plasmon. The lowest zero that is sharp, or has little loss, is the plasmon at 15.51 eV.", "For light polarised along a, the ε₂ of the transitions between bands is already over 1 at 0.3 eV, the lowest energy that is looked at, so no onset is given. A clear window, in which it stays under 1 just above the plasmon, is looked for only where the plasmon lies under 5 eV.", "At 633 nm, depending on the polarisation, it reflects 51% along a, 58% along b and 54% along c, a contrast of 8 points by the unrounded values.", "The absorption of a small sphere of it in water has no strong, clear peak between 0.5 and 5 eV, but rises to 74 μm² per μm³ by 5 eV. The sphere's plasmon needs ε₁ near −3.5 and a small ε₂.", "From 0.3 eV, the lowest energy that is looked at, to 1.38 eV, ε₁ is negative for one polarisation and positive for another, and that is the widest of several such stretches. But to count as hyperbolic it has to be larger in size than ε₂ in both, and no such range is 0.05 eV wide. Within that stretch it comes nearest at 0.41 eV, where ε is −108 + 66i along a, 28 + 43i along b and 1.2 + 36i along c."]}, "run_times": {"this_property": ["r²SCAN single point with independent-particle optics (10 atoms, 450 k-points, 73 empty bands): 40 min on 4 vCPUs (Intel Xeon)."]}}